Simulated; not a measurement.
{"formula": "AlAs", "space_group": "F-43m", "property": "a dopant's or impurity's charge states, levels and formation energy", "of": {"defect": "Na on Al's site"}, "series": ["Guests on Al's site in AlAs (F-43m)", "Na on Al's site in different crystals"], "results": {"r²SCAN": {"method": {"name": "r²SCAN supercell at one k-point, searched from several starting structures in PBEsol, corrected for its size, and set against HSE06's band edges, with the energies of the states that are stable or nearly so from a larger supercell of 128 atoms", "program": "VASP 6.6.1 for the supercells and the alignment of the band edges, and our DFT code for the host's permittivities, gap in HSE06 and competing phases, with our own scripts for the search, the relaxations and the size correction", "known_error": "As it's run here, against 16 measured levels of s and p elements on a site (12 in Si or Ge), this method was 0.09 eV off on average, or 7% of the gap (34% at worst), where guessing mid-gap is 31% off. That passed our mark. It gave no value for 2 more. The tests of the method as it's run here weren't blind: the calculation, and our rules for which values count, were refined after results on those cases had been seen, though nothing was fitted to them. Localised holes have come out as much as 0.8 eV too deep, which for Zn in Ga₂O₃ was 108% of the measured depth. Formation energies were checked only for 8 interstitial 3d metals in Si, and were 0.43 eV (16%) from measured ones on average, and mostly too low.", "formation_energies": "They are VASP's, all raised by 0.04 eV, which is our DFT code's difference from it on single points at a charge of −2, each with its own elements. That is because VASP's PAW files here are lighter."}, "values": {"host_band_gap_in_HSE06_eV": 2.09, "stable_charges": [1, 0, -1, -2], "further_charges_may_be_stable": true, "transition_levels": [{"charges": "+1/0", "above_valence_band_eV": null, "below_conduction_band_eV": null}, {"charges": "0/-1", "above_valence_band_eV": null, "below_conduction_band_eV": null}, {"charges": "-1/-2", "rests_on": "the carrier's orbital in the distorted cell without it, which avoids self-interaction", "above_valence_band_eV": 1.25, "below_conduction_band_eV": 0.84, "kind": "hole localised at the defect"}], "formation_energy_with_fermi_level_at_valence_band_top_eV": {"+1": 2.72, "0": null, "-1": 3.3, "-2": 4.55}, "formation_energy_with_fermi_level_in_mid_gap_eV": 2.26, "growth_for_these_energies": {"favours_the_defect": "most", "chemical_potentials_from_elements_at_0_K_eV": {"Na": -0.92, "Al": -1.14}, "in_equilibrium_with": ["solid NaAs from the Materials Project"]}, "unpaired_electrons": {"+1": 1, "0": 0, "-1": 1, "-2": 0}, "capture_of_a_carrier": {"charge_before": -1, "captures": "electron", "zero_phonon_line_eV": 0.84, "relaxation_energy_eV": 0.29, "mean_phonon_energy_meV": 34, "huang_rhys_factor": 8.6, "classical_barrier_to_nonradiative_capture_eV": 0.26, "emission_peak_if_radiative_eV": 0.55, "emission_width_at_300_K_eV": 0.31}}, "bader_charges": {"method": "Bader's partition of r²SCAN's density in our DFT code, on VASP's structures and spins, in units of e. They are usually much smaller than formal charges.", "by_the_cell's_charge": {"+1": {"guest": 0.83, "atom_that_it_replaces": 2.11, "nearest_neighbours": [{"element": "As", "count": 4, "mean_charge": -1.77, "in_the_perfect_crystal": -2.11}]}, "0": {"guest": 0.81, "atom_that_it_replaces": 2.11, "nearest_neighbours": [{"element": "As", "count": 4, "mean_charge": -1.88, "in_the_perfect_crystal": -2.11}]}, "−2": {"guest": 0.78, "atom_that_it_replaces": 2.11, "nearest_neighbours": [{"element": "As", "count": 4, "mean_charge": -2.1, "in_the_perfect_crystal": -2.11}]}}}, "second_code": {"method": "Our DFT code repeated the stable states in r²SCAN as single points on VASP's structures and spins, with its own PAW files and its own energies of the elements. It then searched each for a lower electronic state, with the spin free and the atoms held. The structures, the band edges, any change in a larger supercell and any hydrogen-like estimate are taken from the first calculation, so those aren't checked. For a localised carrier only the closed shell at its structure was repeated, since its energy is taken from that.", "levels_above_valence_band": {"(−1/−2)": {"VASP_eV": 1.25, "dft_eV": 1.23, "difference_as_percent_of_the_gap": -0.8}}, "formation_energy_from_the_elements_in_mid_gap": {"VASP_eV": 2.44, "dft_eV": 2.48, "difference_as_percent": 1.6}, "search_by_charge": {"+1": "It found no state more than 0.05 eV lower.", "0": "It found no state more than 0.05 eV lower.", "−2": "It found no state more than 0.05 eV lower."}}}, "HSE06": {"method": {"name": "HSE06 supercell at one k-point, with the atoms relaxed from where r²SCAN left them after a search in PBEsol, and also from where the other hybrid did, and corrected for its size, with r²SCAN's changes of energy in a larger supercell of 128 atoms", "program": "Our DFT code, after the semilocal runs in VASP 6.6.1, with our own scripts for the search, the relaxations and the size correction", "known_error": "As it's run here, against 18 measured levels of s and p elements on a site (13 in Si or Ge), this method was 0.08 eV off on average, or 9% of the gap (36% at worst), and mostly too high, where guessing mid-gap is 32% off. That passed our mark. The tests of the method as it's run here weren't blind: the calculation, and our rules for which values count, were refined after results on those cases had been seen, though nothing was fitted to them. It usually binds a localised hole less deeply than the study in r²SCAN does."}, "values": {"host_band_gap_eV": 2.09, "stable_charges": [1, 0, -1, -2], "transition_levels": [{"charges": "+1/0", "above_valence_band_eV": 0.36, "below_conduction_band_eV": 1.73}, {"charges": "0/-1", "above_valence_band_eV": 0.65, "below_conduction_band_eV": 1.44}, {"charges": "-1/-2", "above_valence_band_eV": 0.98, "below_conduction_band_eV": 1.11}], "capture_of_a_carrier": {"charge_before": -1, "captures": "electron", "zero_phonon_line_eV": 1.11, "relaxation_energy_eV": 0.28, "mean_phonon_energy_meV": 33, "huang_rhys_factor": 8.4, "classical_barrier_to_nonradiative_capture_eV": 0.62, "emission_peak_if_radiative_eV": 0.83, "emission_width_at_300_K_eV": 0.3}}}, "DD-RSH-CAM": {"method": {"name": "DD-RSH-CAM supercell at one k-point, with the atoms relaxed from where r²SCAN left them after a search in PBEsol, and also from where the other hybrid did, and corrected for its size, with r²SCAN's changes of energy in a larger supercell of 128 atoms", "program": "Our DFT code, after the semilocal runs in VASP 6.6.1, with our own scripts for the search, the relaxations and the size correction", "known_error": "As it's run here, against 16 measured levels of s and p elements on a site (13 in Si or Ge), this method was 0.10 eV off on average, or 10% of the gap (42% at worst), and mostly too high, where guessing mid-gap is 31% off. That passed our mark. It gave no value for 2 more. The tests of the method as it's run here weren't blind: the calculation, and our rules for which values count, were refined after results on those cases had been seen, though nothing was fitted to them. Localised holes have come out over 1 eV too deep, which for Li in MgO is over 150% of the measured depth."}, "values": {"host_band_gap_eV": 2.23, "stable_charges": [1, 0, -1, -2], "transition_levels": [{"charges": "+1/0", "above_valence_band_eV": 0.48, "below_conduction_band_eV": 1.76}, {"charges": "0/-1", "above_valence_band_eV": 0.74, "below_conduction_band_eV": 1.5}, {"charges": "-1/-2", "above_valence_band_eV": 1.09, "below_conduction_band_eV": 1.14}], "capture_of_a_carrier": {"charge_before": -1, "captures": "electron", "zero_phonon_line_eV": 1.14, "relaxation_energy_eV": 0.27, "mean_phonon_energy_meV": 33, "huang_rhys_factor": 8.1, "classical_barrier_to_nonradiative_capture_eV": 0.71, "emission_peak_if_radiative_eV": 0.88, "emission_width_at_300_K_eV": 0.3}}}}, "agreement": "The functionals r²SCAN, HSE06 and DD-RSH-CAM agree that this defect can turn positive (a donor level) or negative (an acceptor level), and that it is stable at a charge of +1, 0, −1 and −2. A level counts here however deep it is, and needn't dope the crystal. Further charges may be stable in r²SCAN. Of the levels that can be compared, (−1/−2) differs most: r²SCAN, HSE06 and DD-RSH-CAM put it 60%, 47% and 49% of the way up their gaps, and differ by 13% of the gap. Levels that aren't settled in r²SCAN are left out of this comparison, and may differ more. These results aren't independent: the hybrids start from r²SCAN's structures and spins, or from each other's, and try no other charge, and r²SCAN takes HSE06's band edges.", "formation_energy_from_the_elements_in_mid_gap": {"about": "The guest comes from its element at 0 K, and any atom that it replaces returns to its own, so no compound limits their chemical potentials. The Fermi level is in the middle of HSE06's gap, and each method has its own lowest charge there. The elements have r²SCAN's structures and magnetic orders in each method, but for weak moments and moves worth under 0.05 eV, and any change that r²SCAN found in a larger supercell is added in each. Unless it's noted otherwise, the r²SCAN and rev-vdW-DF2 values are VASP's, shifted by our DFT code's difference from it on single points in r²SCAN. The HSE06 value comes from the same code and supercells as its levels, with no dispersion forces. The rev-vdW-DF2 value comes from single points in VASP on r²SCAN's structures and spins, at each charge within 0.5 eV of the lowest in r²SCAN. HSE06's and rev-vdW-DF2's formation energies haven't been checked against measurements. The charge in mid-gap is −1 in r²SCAN, −2 in HSE06.", "r²SCAN": {"program": "VASP, shifted towards our DFT code", "charge": -1, "energy_eV": 2.48}, "HSE06": {"program": "our DFT code", "charge": -2, "energy_eV": 2.87, "by_charge_with_fermi_level_at_valence_band_top_eV": {"+1": 2.96, "0": 3.33, "−1": 3.98, "−2": 4.96}}, "rev-vdW-DF2": {"no_value": "In r²SCAN the state in mid-gap has a localised carrier that this functional isn't expected to hold, so it wasn't run."}, "agreement": {"on_the_sign": "they agree", "spread_eV": 0.39, "spread_as_percent_of_the_mean_size": 15}}, "explaining_quantities": {"about": "These are for the first supercell, and the charges that came out stable, except those whose energy is only an estimate. Each functional relaxes from the last one's structure, and stops once it's predicted to gain under 8 meV more (16 in r²SCAN, after its first step), so distances may be a few hundredths of an Å off its own minimum, or still the last one's. One k-point can split bonds that should be equal, by as much as 6% for a soft centre in a narrow gap, and so a splitting of that size doesn't show a real distortion. A guest's move off its site may be false too. Orbitals are Kohn–Sham ones at the supercell's one k-point, which misses the band edges, and count from that functional's own valence-band top with no correction for the cell's charge, so they aren't transition levels. The nearest atoms needn't all be bonded.", "host_band_edges_on_r²SCAN's_structure_with_the_mean_potentials_aligned": {"r²SCAN": {"valence_band_top_eV": 0.0, "conduction_band_bottom_eV": 1.81}, "HSE06": {"valence_band_top_eV": -0.24, "conduction_band_bottom_eV": 1.85}}, "host_static_permittivity_in_r²SCAN_principal_values": [10.2, 10.2, 10.2], "r²SCAN": {"moments_and_shares": "within VASP's atomic spheres", "nearest_atoms_of_the_replaced_atom_Å": {"As": [2.46, 2.46, 2.46, 2.46]}, "by_charge": {"+1": {"nearest_atoms_Å": {"As": [2.83, 2.88, 2.91, 2.92], "Al": [3.49]}, "guest_off_its_site_Å": 0.91, "largest_move_of_a_host_atom_Å": 0.99, "the_cell's_moment_μB": 1, "moment_on_the_guest_μB": 0.0, "highest_filled_orbital": {"eV": 0.02, "percent_on_the_guest": 1}, "lowest_empty_orbital": {"eV": 0.47, "percent_on_the_guest": 1}}, "0": {"is_settled": false, "nearest_atoms_Å": {"As": [2.75, 2.75, 2.79, 2.79]}, "guest_off_its_site_Å": 0.83, "largest_move_of_a_host_atom_Å": 0.66, "the_cell's_moment_μB": 0, "highest_filled_orbital": {"eV": 0.25, "percent_on_the_guest": 1}, "lowest_empty_orbital": {"eV": 0.66, "percent_on_the_guest": 2}}, "-1": {"nearest_atoms_Å": {"As": [2.64, 2.65, 2.65, 2.66]}, "guest_off_its_site_Å": 0.31, "largest_move_of_a_host_atom_Å": 0.48, "percent_of_the_trapped_carrier_on_the_guest": 3}, "-2": {"no_atom_moved_in_this_functional": true, "nearest_atoms_Å": {"As": [2.58, 2.58, 2.59, 2.59]}, "guest_off_its_site_Å": 0.03, "largest_move_of_a_host_atom_Å": 0.14, "the_cell's_moment_μB": 0, "highest_filled_orbital": {"eV": 0.53, "percent_on_the_guest": 2}, "lowest_empty_orbital": {"eV": 2.43, "percent_on_the_guest": 0}}}}, "HSE06": {"moments_and_shares": "Hirshfeld's and Voronoi's, in our DFT code", "nearest_atoms_of_the_replaced_atom_Å": {"As": [2.46, 2.46, 2.46, 2.46]}, "by_charge": {"+1": {"nearest_atoms_Å": {"As": [2.81, 2.83, 2.94, 2.94]}, "guest_off_its_site_Å": 0.84, "largest_move_of_a_host_atom_Å": 1.02, "the_cell's_moment_μB": 1, "moment_on_the_guest_μB": 0.03, "highest_filled_orbital": {"eV": -0.01, "percent_on_the_guest": 4}, "lowest_empty_orbital": {"eV": 0.87, "percent_on_the_guest": 5}}, "0": {"nearest_atoms_Å": {"As": [2.7, 2.71, 2.72, 2.72]}, "guest_off_its_site_Å": 0.49, "largest_move_of_a_host_atom_Å": 0.51, "the_cell's_moment_μB": 0, "highest_filled_orbital": {"eV": 0.02, "percent_on_the_guest": 4}, "lowest_empty_orbital": {"eV": 1.01, "percent_on_the_guest": 8}}, "-1": {"nearest_atoms_Å": {"As": [2.64, 2.65, 2.65, 2.67]}, "guest_off_its_site_Å": 0.32, "largest_move_of_a_host_atom_Å": 0.51, "the_cell's_moment_μB": 1, "moment_on_the_guest_μB": 0.05, "highest_filled_orbital": {"eV": 0.37, "percent_on_the_guest": 7}, "lowest_empty_orbital": {"eV": 1.1, "percent_on_the_guest": 8}}, "-2": {"nearest_atoms_Å": {"As": [2.59, 2.6, 2.61, 2.61]}, "guest_off_its_site_Å": 0.03, "largest_move_of_a_host_atom_Å": 0.16, "the_cell's_moment_μB": 0, "highest_filled_orbital": {"eV": 0.48, "percent_on_the_guest": 6}, "lowest_empty_orbital": {"eV": 2.72, "percent_on_the_guest": 0}}}}, "DD-RSH-CAM": {"moments_and_shares": "Hirshfeld's and Voronoi's, in our DFT code", "nearest_atoms_of_the_replaced_atom_Å": {"As": [2.46, 2.46, 2.46, 2.46]}, "by_charge": {"+1": {"nearest_atoms_Å": {"As": [2.81, 2.83, 2.93, 2.93]}, "guest_off_its_site_Å": 0.86, "largest_move_of_a_host_atom_Å": 1.02, "the_cell's_moment_μB": 1, "moment_on_the_guest_μB": 0.03, "highest_filled_orbital": {"eV": -0.01, "percent_on_the_guest": 4}, "lowest_empty_orbital": {"eV": 1.04, "percent_on_the_guest": 5}}, "0": {"nearest_atoms_Å": {"As": [2.72, 2.72, 2.75, 2.75]}, "guest_off_its_site_Å": 0.67, "largest_move_of_a_host_atom_Å": 0.58, "the_cell's_moment_μB": 0, "highest_filled_orbital": {"eV": 0.06, "percent_on_the_guest": 4}, "lowest_empty_orbital": {"eV": 1.24, "percent_on_the_guest": 8}}, "-1": {"nearest_atoms_Å": {"As": [2.64, 2.64, 2.64, 2.67]}, "guest_off_its_site_Å": 0.32, "largest_move_of_a_host_atom_Å": 0.51, "the_cell's_moment_μB": 1, "moment_on_the_guest_μB": 0.05, "highest_filled_orbital": {"eV": 0.38, "percent_on_the_guest": 7}, "lowest_empty_orbital": {"eV": 1.29, "percent_on_the_guest": 8}}, "-2": {"nearest_atoms_Å": {"As": [2.59, 2.59, 2.6, 2.61]}, "guest_off_its_site_Å": 0.03, "largest_move_of_a_host_atom_Å": 0.15, "the_cell's_moment_μB": 0, "highest_filled_orbital": {"eV": 0.49, "percent_on_the_guest": 6}, "lowest_empty_orbital": {"eV": 2.86, "percent_on_the_guest": 0}}}}}, "structure": {"host": {"relaxed_in": "r²SCAN", "relaxed_by": "our DFT code", "cell": {"a": 5.679}, "sites": [["Al", "4a", 0, 0, 0], ["As", "4c", 0.25, 0.25, 0.25]], "starting_structure": "a measured one from the Crystallography Open Database"}, "defect_in_r²SCAN": {"supercell_vectors_Å": [[-8.518, 0.0, 8.518], [0.0, 8.518, 8.518], [-8.518, 8.518, 0.0]], "the_16_nearest_atoms_from_the_guest_by_charge_Å": {"+1": [["As", -0.68, -1.8, 2.08], ["As", 2.06, 1.34, 1.51], ["As", -0.87, 2.09, -1.83], ["As", 2.27, -1.41, -1.19], ["Al", -2.08, 0.12, -2.8], ["Al", -1.99, -2.92, 0.34], ["As", -3.22, -1.31, -1.11], ["Al", -2.01, 3.06, 0.18], ["Al", -1.92, -0.02, 3.2], ["As", -3.2, 1.42, 1.61], ["Al", 0.81, -2.81, -2.58], ["Al", 1.26, 2.9, -2.59], ["Al", 0.86, 2.82, 3.03], ["As", -0.55, -1.34, -4.02], ["As", -0.53, -4.24, -1.11], ["Al", 3.72, 0.04, -2.51]], "0, not settled": [["As", -1.86, -0.81, 1.85], ["As", 1.85, -0.81, -1.86], ["As", 1.31, 2.08, 1.31], ["As", -1.32, 2.07, -1.32], ["Al", 2.97, -2.02, -0.05], ["Al", -0.06, -2.02, 2.97], ["Al", -2.98, -2.02, 0.04], ["Al", 0.05, -2.02, -2.98], ["As", 1.37, -3.28, 1.38], ["As", -1.39, -3.28, -1.39], ["Al", 2.8, 0.87, 2.79], ["Al", -2.81, 0.87, -2.81], ["Al", -2.93, 1.03, 2.91], ["Al", 2.92, 1.03, -2.93], ["Al", 0.03, 3.57, 2.73], ["Al", -2.74, 3.56, -0.05]], "-1": [["As", 1.64, -1.25, -1.64], ["As", 1.55, 1.69, 1.33], ["As", -1.33, 1.69, -1.55], ["As", -1.58, -1.44, 1.58], ["Al", -2.8, -2.65, -0.14], ["Al", 0.14, -2.65, 2.8], ["Al", -2.77, 0.32, 2.76], ["Al", 2.98, -2.58, -0.16], ["Al", 0.16, -2.58, -2.98], ["Al", 2.94, 0.31, 2.69], ["Al", -2.7, 0.31, -2.94], ["Al", -2.69, 3.09, -0.17], ["Al", 0.17, 3.09, 2.68], ["Al", 2.95, 0.25, -2.95], ["Al", 0.08, 3.04, -2.91], ["Al", 2.91, 3.05, -0.09]], "-2": [["As", -1.51, -1.47, 1.48], ["As", 1.49, -1.46, -1.51], ["As", 1.49, 1.52, 1.47], ["As", -1.48, 1.51, -1.5], ["Al", -0.06, -2.81, 2.82], ["Al", 2.82, 0.07, 2.81], ["Al", 2.83, -2.81, -0.07], ["Al", -2.84, -2.81, 0.04], ["Al", 0.05, -2.81, -2.85], ["Al", -2.82, 0.07, -2.84], ["Al", 0.04, 2.85, 2.81], ["Al", -2.85, -0.03, 2.82], ["Al", -2.83, 2.85, -0.06], ["Al", 2.82, 2.85, 0.02], ["Al", -0.04, 2.85, -2.84], ["Al", 2.84, -0.03, -2.86]]}}}, "notes": {"on all the methods": ["Charges from +2 to −2 were calculated, in a supercell of 54 atoms whose images lie 12.0 Å apart. There, at one mean-value k-point, away from Γ, VASP relaxed 66 defect structures with PBEsol, and then, with r²SCAN, the best at each charge that the defect held. A relaxation stops, often at its first step in the second functional, once it is predicted to gain under 4 meV more in the first or 8 meV in the second (16 after its first step), and that gain is counted. One that runs out of steps may have up to 50 meV left. The size correction (after Kumagai and Oba) uses a static permittivity of 10.3. Of the structures in PBEsol, 44 began from random distortions, at charges of +2, +1, 0, −1 and −2, and five of these came to no usable end. Where PBEsol left other forms near the best there, the lowest few were relaxed in r²SCAN too. Last, four in PBEsol began from the best structure of a nearby charge. That stage found no clearly lower state that is counted. Since the first supercell's size can decide between close structures, one more of them, at a charge of 0, was relaxed in r²SCAN in a larger one too. No clearly lower state came of that.", "This Na has no valence electron left to give once the defect's charge is −2, so at 0 the further holes are on the host's atoms.", "Only the nearest neighbours are listed, so longer bonds may be left out.", "Every value leaves out spin–orbit coupling, which in r²SCAN narrows the host's gap by 0.09 eV (5%).", "The host was relaxed with its symmetry kept. On a coarser k-mesh that both codes took, VASP's gap with the supercell's PAW files differs from our DFT code's in HSE06 by +0.011 eV (+0.5%), and in DD-RSH-CAM by +0.055 eV (+2.5%). The conduction-band bottom is set by our DFT code's gap, so depths below it from VASP's cells would change by as much against VASP's own.", "DD-RSH-CAM's share of exact exchange comes from the electronic permittivity in r²SCAN, and wasn't made self-consistent. Fitted to the screening in the random-phase approximation on r²SCAN's bands, its inverse range is 1.19 Å⁻¹.", "The search can still miss a lower structure. In 91 settled defects of a random sample, twelve further random starting structures at each charge that they held lowered the least energy at some Fermi level by over 0.1 eV in 11, in r²SCAN's first supercell. The median of those falls was 0.4 eV (17% of the gap), and the largest 1.9 eV. Counting unstable charges too, 27 of 424 states fell by over 0.1 eV. This record's values include no such further random structures.", "To scale any error here, 0.1 eV is 4.8% of this crystal's gap in HSE06. The tests and other runs of ours that the methods' notes cite mostly used earlier builds of the programs."], "on r²SCAN": ["Aligned by the mean electrostatic potential, HSE06's valence-band top lies 0.24 eV below r²SCAN's, and its conduction-band bottom 0.05 eV above r²SCAN's, whose gap is 1.81 eV with the supercell's settings. Unless it is said below, a deep level stays put while those edges move, so its depth changes by that edge's shift.", "With r²SCAN, VASP also relaxed the states that are stable or nearly so in a larger supercell, of 128 atoms whose images lie 16.1 Å apart, and corrected them likewise. That changed their energies by −0.06 eV at +1, +0.16 eV at 0, +0.02 eV at −1, +0.07 eV at −1 with the hole trapped and −0.15 eV at −2. The results include those changes, while the structures are the first cell's. Any other charge takes the change of the nearest one that was repeated without a trapped carrier. Counting from the valence-band top, the first cell alone gave (0/−1) not settled; (−1/−2) at 1.46 eV. Not all of that is settled. A still larger cell might move (+1/0) and (−1/−2) by up to as much again, either way.", "The level (0/−1) isn't settled, since if the localised hole comes out too deep, it comes out too near the valence band. The crossing (0/−2) doesn't depend on that, and lies 0.82 eV above the valence-band top. At the level (−1/−2) the hole is localised on a single As (one with 3 Al and 1 Na neighbours). Its energy is taken from the orbital that it empties, in the distorted cell with that orbital filled, since r²SCAN would spread it out, and moves with the valence-band top from r²SCAN to HSE06. At a charge of +1 the hole has a wide orbital made of the band's own states, so that hole's energy is counted from the valence-band top, and moves with it from r²SCAN to HSE06. It isn't clear whether one of its orbitals shifts with a band edge from r²SCAN to HSE06, which leaves its donor level unsettled.", "At a charge of −2, it has 4 As at 2.59 Å, where Al had 4 As at 2.46 Å. At a charge of 0, it has 4 As at 2.75 to 2.79 Å, where Al had 4 As at 2.46 Å, and lies 0.8 Å off the site. At a charge of +1, with one unpaired electron and 43% of the atoms' spin on one As, it has 4 As at 2.83 to 2.92 Å, where Al had 4 As at 2.46 Å, and lies 0.9 Å off the site, and one As atom has moved 1.0 Å away from the defect's site, and two As have formed a bond of 2.73 Å. At a charge of −1 the defect has the localised hole. 50% of its orbital is on one As, with 23% in all on two more As, up to 4.6 Å away. The first As's 3 bonds to Al, of 2.38 Å, lengthen by 0.05 Å, and its bond to Na, of 2.58 Å, lengthens by 0.08 Å. The As moves 0.26 Å relative to those neighbours.", "At a charge of −1 the defect can capture an electron from the conduction-band bottom, which frees 0.84 eV. The atoms then move, by 3.7 amu^½ Å in mass-weighted distance, and give 0.29 eV to phonons, so the emission peaks at 0.55 eV. That relaxation includes its change of −0.05 eV from the first supercell to the larger one in r²SCAN, since that cell changed the two charges' energies unequally. Of the first supercell's 0.34 eV, 0.10 eV is the correction for the cell's size, mostly for the ions' polarisation beyond it. The motion and its forces are only those within the cell. By the forces that set off that motion, the phonons' mean energy is 34 meV, and so the Huang–Rhys factor is 8.6. That makes the band 0.23 eV wide at half its height in the cold, and 0.31 eV at 300 K. The two states' parabolas cross 0.26 eV up, which is the classical barrier to capture without light. Any error in HSE06's gap passes into these energies. Stiff modes rule the phonons' mean energy, so the Huang–Rhys factor is a lower bound. In our tests of an earlier version of this method in GaN, emission peaks were 0.15 to 0.9 eV too low, or 4 to 26% of its gap.", "These numbers aren't settled, and are only for information. With the Fermi level at the valence-band top, the formation energy came out at 2.90 eV at a charge of 0. Counted from the valence-band top, the runs put the level (+1/0) at 0.18 eV and the level (0/−1) at 0.40 eV.", "With the Fermi level at the valence-band top, the formation energy is 3.07 eV at a charge of +2. By these runs that charge is never stable, and in a larger cell the defect may not keep it.", "The chemical potentials rest on energies at 0 K in r²SCAN, by our DFT code, of the elements, the host and any competing phases, each relaxed within its symmetry and searched for lower magnetic states in small cells. Those phases were picked from lists of known and predicted crystals by earlier calculations and learned potentials' estimates, so one may have been missed. Unmeasured cells that seem to be only the host with a little of the guest weren't counted.", "The formation energy depends only on the difference between the two chemical potentials, and other pairs may give the same."], "on HSE06": ["Our DFT code then relaxed the perfect cell and eight of the defect's structures in HSE06, on the same lattice. The perfect cell's atoms hardly moved. The valence-band top is the perfect cell's highest level, moved by HSE06's step from its k-point to the true top, and the gap of 2.1 eV is HSE06's by our DFT code.", "At each structure's end our DFT code searched for a lower electronic state, with the net spin free. The atoms were held in that search, so it can miss a state that is lower only once they have moved. At a charge of 0 the state that counts is that search's, with opposed moments and no net spin, and lies 0.12 eV below the state with no net spin from which the search began, which is part of its gain on relaxing.", "At a charge of 0 the defect was also relaxed from the structure and spin that it has in DD-RSH-CAM, which gave no clearly lower state that it holds tightly.", "With r²SCAN, VASP also relaxed the states that are stable or nearly so in a larger supercell, of 128 atoms whose images lie 16.1 Å apart, and corrected them likewise. That changed their energies by −0.06 eV at +1, +0.16 eV at 0, +0.07 eV at −1 and −0.15 eV at −2. HSE06 wasn't run in that cell, and its energies at those charges are given the same changes. A still larger cell might move a level by up to as much again, either way. Any other charge takes the change of the nearest one that was repeated without a trapped carrier. Where its own hole is spread and not trapped, that state takes the change of the one without it.", "As the Fermi level rises through the gap, the defect's charge goes from +1 to 0, then −1, then −2. (+1/0) lies 0.36 eV above the valence-band top and 1.73 eV below the conduction-band bottom. (0/−1) lies 0.65 eV above the valence-band top and 1.44 eV below the conduction-band bottom. (−1/−2) lies 0.98 eV above the valence-band top and 1.11 eV below the conduction-band bottom.", "Counting from the valence-band top, the study from r²SCAN's energies, in the same gap, has (+1/0) at 0.18 eV; (0/−1) unsettled at 0.40 eV; (−1/−2) at 1.25 eV. That study's energy at a charge of −1 isn't plain r²SCAN's, whose self-interaction tends to spread a carrier. The trapped hole's energy is taken from its orbital, as calculated in the same structure without that carrier. Not all of that study's levels are settled.", "At a charge of −2, it has 4 As at 2.60 Å, where Al had 4 As at 2.46 Å. At a charge of −1, with one unpaired electron and 47% of the atoms' spin on one As, it has 4 As at 2.64 to 2.67 Å, where Al had 4 As at 2.46 Å, and lies 0.3 Å off the site. At a charge of 0, it has 4 As at 2.71 Å, where Al had 4 As at 2.46 Å, and lies 0.5 Å off the site. At a charge of +1, with one unpaired electron and 46% of the atoms' spin on one As, it has 4 As at 2.81 to 2.94 Å, where Al had 4 As at 2.46 Å, and lies 0.8 Å off the site, and one As atom has moved 1.0 Å away from the defect's site, and two As have formed a bond of 2.66 Å.", "The defect's own relaxation in HSE06 gained 0.01 eV at +2, 0.04 eV at +1, 0.14 eV at 0, 0.00 eV at −1 and 0.01 eV at −2. With self-interaction taken out, the study in r²SCAN traps a hole 1.25 eV from the valence-band top, at a charge of −1. Methods can differ by half an eV or more on such a carrier, even on one structure.", "At a charge of −1 the defect can capture an electron from the conduction-band bottom, which frees 1.11 eV. The atoms then move, by 3.9 amu^½ Å in mass-weighted distance, and give 0.28 eV to phonons, so the emission peaks at 0.83 eV. Of that relaxation, 0.03 eV is the correction for the cell's size, mostly for the ions' polarisation beyond it. The motion and its forces are only those within the cell. By the forces that set off that motion, the phonons' mean energy is 33 meV, and so the Huang–Rhys factor is 8.4. That makes the band 0.23 eV wide at half its height in the cold, and 0.30 eV at 300 K. The two states' parabolas cross 0.62 eV up, which is the classical barrier to capture without light. Any error in HSE06's gap passes into these energies. Stiff modes rule the phonons' mean energy, so the Huang–Rhys factor is a lower bound. This hybrid's light, as it's calculated here, wasn't checked against measurement.", "The search can miss holes that are trapped on separate anions, and the hybrid was given a further start for them only where its notes say so, on one choice of atoms. So a state with several holes may lie lower than any here, by some tenths of an eV or more, which would move or add levels on the valence band's side."], "on DD-RSH-CAM": ["Our DFT code then relaxed the perfect cell and eight of the defect's structures in DD-RSH-CAM, on the same lattice. The perfect cell's atoms hardly moved. The valence-band top is the perfect cell's highest level, moved by DD-RSH-CAM's step from its k-point to the true top, and the gap of 2.2 eV is DD-RSH-CAM's by our DFT code. DD-RSH-CAM's share of exact exchange falls from 100% at short range to 12% at long range, which is the inverse of the crystal's electronic permittivity, and is half way between at 0.4 Å.", "At each structure's end our DFT code searched for a lower electronic state, with the net spin free. The atoms were held in that search, so it can miss a state that is lower only once they have moved. At a charge of 0 the state that counts is that search's, with opposed moments and no net spin, and lies 0.09 eV below the state with no net spin from which the search began, which is part of its gain on relaxing.", "At a charge of 0 the defect was also relaxed from the structure and spin that it has in HSE06, which gave no clearly lower state that it holds tightly.", "With r²SCAN, VASP also relaxed the states that are stable or nearly so in a larger supercell, of 128 atoms whose images lie 16.1 Å apart, and corrected them likewise. That changed their energies by −0.06 eV at +1, +0.16 eV at 0, +0.07 eV at −1 and −0.15 eV at −2. DD-RSH-CAM wasn't run in that cell, and its energies at those charges are given the same changes. A still larger cell might move a level by up to as much again, either way. Any other charge takes the change of the nearest one that was repeated without a trapped carrier. Where its own hole is spread and not trapped, that state takes the change of the one without it.", "As the Fermi level rises through the gap, the defect's charge goes from +1 to 0, then −1, then −2. (+1/0) lies 0.48 eV above the valence-band top and 1.76 eV below the conduction-band bottom. (0/−1) lies 0.74 eV above the valence-band top and 1.50 eV below the conduction-band bottom. (−1/−2) lies 1.09 eV above the valence-band top and 1.14 eV below the conduction-band bottom.", "Counting from the valence-band top, the study from r²SCAN's energies, in HSE06's gap of 2.1 eV, has (+1/0) at 0.18 eV; (0/−1) unsettled at 0.40 eV; (−1/−2) at 1.25 eV. That puts (+1/0) 1.91 eV and (−1/−2) 0.84 eV below HSE06's conduction-band bottom. That study's energy at a charge of −1 isn't plain r²SCAN's, whose self-interaction tends to spread a carrier. The trapped hole's energy is taken from its orbital, as calculated in the same structure without that carrier. Not all of that study's levels are settled.", "At a charge of −2, it has 4 As at 2.60 Å, where Al had 4 As at 2.46 Å. At a charge of −1, with one unpaired electron and 46% of the atoms' spin on one As, it has 4 As at 2.64 to 2.67 Å, where Al had 4 As at 2.46 Å, and lies 0.3 Å off the site. At a charge of 0, it has 4 As at 2.72 to 2.75 Å, where Al had 4 As at 2.46 Å, and lies 0.7 Å off the site. At a charge of +1, with one unpaired electron and 44% of the atoms' spin on one As, it has 4 As at 2.81 to 2.93 Å, where Al had 4 As at 2.46 Å, and lies 0.9 Å off the site, and one As atom has moved 1.0 Å away from the defect's site, and two As have formed a bond of 2.67 Å.", "The defect's own relaxation in DD-RSH-CAM gained 0.01 eV at +2, 0.03 eV at +1, 0.11 eV at 0, 0.01 eV at −1 and 0.00 eV at −2. With self-interaction taken out, the study in r²SCAN traps a hole 1.25 eV from the valence-band top, at a charge of −1. Methods can differ by half an eV or more on such a carrier, even on one structure.", "At a charge of −1 the defect can capture an electron from the conduction-band bottom, which frees 1.14 eV. The atoms then move, by 3.9 amu^½ Å in mass-weighted distance, and give 0.27 eV to phonons, so the emission peaks at 0.88 eV. Of that relaxation, 0.03 eV is the correction for the cell's size, mostly for the ions' polarisation beyond it. The motion and its forces are only those within the cell. By the forces that set off that motion, the phonons' mean energy is 33 meV, and so the Huang–Rhys factor is 8.1. That makes the band 0.22 eV wide at half its height in the cold, and 0.30 eV at 300 K. The two states' parabolas cross 0.71 eV up, which is the classical barrier to capture without light. Any error in DD-RSH-CAM's gap passes into these energies. Stiff modes rule the phonons' mean energy, so the Huang–Rhys factor is a lower bound. This hybrid's light, as it's calculated here, wasn't checked against measurement.", "The search can miss holes that are trapped on separate anions, and the hybrid was given a further start for them only where its notes say so, on one choice of atoms. So a state with several holes may lie lower than any here, by some tenths of an eV or more, which would move or add levels on the valence band's side."]}, "run_times": ["HSE06 single point, with a search for lower states, in our DFT code, 2 runs (54 atoms): 47 to 133 s each on 8 vCPUs (AMD EPYC).", "HSE06 relaxation, with a search for lower states, in our DFT code, 10 runs (54 atoms): 56 to 1,855 s each on 8 vCPUs (AMD EPYC, Intel Xeon).", "HSE06 band edges of the host in our DFT code (2 atoms): 4 s on 16 vCPUs (AMD EPYC).", "DD-RSH-CAM single point, with a search for lower states, in our DFT code, 2 runs (54 atoms): 60 to 137 s each on 8 vCPUs (AMD EPYC).", "DD-RSH-CAM relaxation, with a search for lower states, in our DFT code, 9 runs (54 atoms): 70 to 1,757 s each on 8 vCPUs (AMD EPYC, Intel Xeon).", "DD-RSH-CAM band edges of the host in our DFT code (2 atoms): 8 s on 16 vCPUs (AMD EPYC).", "HSE06 single point of a reference in our DFT code, 2 runs (1 atoms): 11 to 14 s each on 8 vCPUs (AMD EPYC).", "r²SCAN single point, with a search for lower states, in our DFT code, 5 runs (54 atoms): 29 to 87 s each on 8 vCPUs (AMD EPYC).", "r²SCAN single point of a reference in our DFT code, 2 runs (1 atoms): 2 to 5 s each on 8 vCPUs (AMD EPYC, Intel Xeon)."]}